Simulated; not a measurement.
{"material": "amorphous La₀.₈Nb₀.₂O₁.₇ on GaN", "family": "amorphous insulators on GaN and silicon carbide", "design": {"channel": "GaN", "host": "La", "guest": "Nb", "share": 0.2, "nitrogen": 0}, "what": "one cell of amorphous La₀.₈Nb₀.₂O₁.₇", "formula": "La27Nb7O58", "method": "Quenched from the melt with the learned potential PET-MAD, which also gave the vibrations, and relaxed with its cell in r²SCAN (our DFT code). The gap with vibrations is from one snapshot, so its difference from the gap at rest is noisy. A gap is at Γ. It passes over one filled level for every 20 anions, and up to as many empty ones that are spread over fewer than ten atoms. The optical permittivity is from r²SCAN in VASP.", "check_against_measurements": {"summary": "Barriers for holes were compared with 18 photoemission values from three groups, mostly of simple oxides on GaN. A change of insulator within one group's values was 0.63 eV off, against 1.03 eV for predicting no change, but among the metal oxides alone it was hardly better than predicting no change. Barriers for electrons failed the same check (1.6 eV off, no better than no change), and oxynitrides, the interface's own dipole and the other properties are unchecked.", "properties": {"barrier for holes": {"bar": "missed, with an error in a change of 0.63 eV, where 0.5 was allowed and predicting no change gives 1.03", "least_change_taken_as_resolved": "0.65 eV"}}, "failed": {"barrier for electrons": "an error in a change of 1.63 eV, against a bar of 0.50 and 1.60 for predicting no change"}}, "known_limit": "Against 12 measured cases on GaN and SiC, ten of this method's conduction edges were within about 0.8 eV, as often high as low. MgO's was about 3 eV too low, and that of an oxide of Al and Ti 1.5 eV too high. So a change in the barrier for electrons between insulators was no better than predicting none.", "caveats": ["By our own rule, a cell is partly crystallised if its cations' strongest Bragg peak is over half a perfect crystal's. Glassy ones have 0.15 to 0.4 of it, and some lie between.", "The hybrid's gaps of these glasses can miss those of real films by about 2 eV either way. Silica's is 9.9 eV against a measured 8.9 (Afanas'ev and Stesmans, 2000), and MgO's barriers on GaN are 2.3 eV for holes and 0.1 for electrons, against a measured 1.2 and 2.8 (Supardan and colleagues, 2019)."], "quench_ps": 13.8, "partly_crystallised": false, "density_g_cm3": 5.632, "optical_permittivity_zz": 4.074, "gap_ev": {"r2scan": 3.862, "hse06": 4.925, "dielectric_dependent_pbe0": 5.649, "dielectric_dependent_pbe0_with_vibrations": 5.532}, "cations": {"La": {"anions_around": 6.593, "median_bond_angstrom": 2.465}, "Nb": {"anions_around": 5.429, "median_bond_angstrom": 1.967}}, "largest_force_left_ev_angstrom": 0.058, "structure_from_learned_potential": {"lattice_angstrom": [[11.548, 0.0, 0.0], [0.0, 11.548, 0.0], [0.0, 0.0, 11.548]], "sites_fractional": [["O", 0.6449, 0.3644, 0.8915], ["La", 0.0255, 0.6005, 0.1068], ["O", 0.1266, 0.0267, 0.6399], ["O", 0.3053, 0.716, 0.8762], ["O", 0.896, 0.1012, 0.2073], ["O", 0.5008, 0.9845, 0.8308], ["O", 0.3998, 0.4468, 0.6654], ["La", 0.9032, 0.9925, 0.5932], ["La", 0.0424, 0.9382, 0.0252], ["La", 0.1931, 0.0998, 0.4767], ["O", 0.5281, 0.2018, 0.7425], ["O", 0.9867, 0.1046, 0.4377], ["O", 0.3916, 0.0953, 0.3144], ["La", 0.8593, 0.7982, 0.825], ["O", 0.0432, 0.887, 0.8372], ["O", 0.7901, 0.3561, 0.0862], ["O", 0.8401, 0.8941, 0.0083], ["La", 0.6672, 0.7905, 0.4859], ["O", 0.331, 0.3079, 0.1633], ["La", 0.5733, 0.0313, 0.6348], ["Nb", 0.5243, 0.396, 0.7755], ["O", 0.8763, 0.7579, 0.5918], ["O", 0.9812, 0.4311, 0.2312], ["O", 0.1123, 0.4511, 0.0061], ["O", 0.9466, 0.6323, 0.9196], ["La", 0.7311, 0.5401, 0.9581], ["O", 0.7342, 0.1054, 0.5485], ["O", 0.4023, 0.8094, 0.6533], ["La", 0.7763, 0.245, 0.7917], ["O", 0.6394, 0.9558, 0.2026], ["La", 0.3935, 0.6323, 0.5383], ["La", 0.7607, 0.4655, 0.2593], ["La", 0.6976, 0.1021, 0.3432], ["O", 0.1171, 0.28, 0.5627], ["O", 0.8284, 0.6148, 0.1319], ["O", 0.2928, 0.1037, 0.8034], ["La", 0.9757, 0.2869, 0.0808], ["O", 0.344, 0.2464, 0.526], ["La", 0.2853, 0.0956, 0.1308], ["O", 0.0423, 0.8642, 0.4531], ["O", 0.0643, 0.64, 0.3848], ["La", 0.7639, 0.525, 0.5977], ["O", 0.6359, 0.3807, 0.6608], ["O", 0.984, 0.5518, 0.5912], ["Nb", 0.2592, 0.3606, 0.6117], ["O", 0.98, 0.8546, 0.2192], ["La", 0.2304, 0.8811, 0.747], ["O", 0.2283, 0.4815, 0.512], ["O", 0.9587, 0.3036, 0.876], ["O", 0.8248, 0.934, 0.3755], ["O", 0.1097, 0.1353, 0.0151], ["La", 0.1691, 0.8032, 0.3002], ["La", 0.7877, 0.8031, 0.1966], ["O", 0.4228, 0.3104, 0.9012], ["O", 0.1341, 0.0168, 0.2707], ["O", 0.1959, 0.3616, 0.7651], ["O", 0.8255, 0.4751, 0.7751], ["La", 0.5018, 0.6444, 0.2187], ["O", 0.4437, 0.5216, 0.3672], ["O", 0.6134, 0.2786, 0.2821], ["O", 0.5893, 0.6489, 0.6014], ["La", 0.5992, 0.2798, 0.068], ["O", 0.4747, 0.7695, 0.389], ["Nb", 0.3155, 0.7771, 0.0231], ["O", 0.3514, 0.8792, 0.2095], ["La", 0.023, 0.4867, 0.8046], ["Nb", 0.4237, 0.9321, 0.3491], ["O", 0.2631, 0.9298, 0.9824], ["La", 0.3102, 0.4446, 0.0138], ["O", 0.9091, 0.1011, 0.7515], ["La", 0.6339, 0.9588, 0.0013], ["La", 0.5235, 0.7458, 0.7979], ["O", 0.5241, 0.5439, 0.8427], ["O", 0.1536, 0.725, 0.6247], ["La", 0.4285, 0.3268, 0.3416], ["O", 0.4787, 0.7901, 0.0276], ["O", 0.5835, 0.4903, 0.1206], ["O", 0.2971, 0.9164, 0.4434], ["O", 0.833, 0.4235, 0.4428], ["O", 0.689, 0.1387, 0.9461], ["Nb", 0.4355, 0.1339, 0.8626], ["O", 0.4588, 0.1114, 0.0262], ["O", 0.3247, 0.6221, 0.1141], ["O", 0.6918, 0.7336, 0.9076], ["La", 0.0922, 0.1683, 0.7982], ["Nb", 0.0249, 0.7095, 0.5327], ["La", 0.0309, 0.4276, 0.4289], ["O", 0.6933, 0.8846, 0.6849], ["O", 0.1526, 0.7685, 0.098], ["O", 0.5622, 0.9755, 0.4386], ["O", 0.6982, 0.6679, 0.3292], ["Nb", 0.9673, 0.0034, 0.3109]]}, "structure_after_r2scan": {"lattice_angstrom": [[12.058, -0.017, 0.224], [-0.017, 10.852, 0.125], [0.224, 0.125, 12.014]], "sites_fractional": [["O", 0.644, 0.3748, 0.8975], ["La", 0.0161, 0.6031, 0.0894], ["O", 0.1695, 0.0295, 0.6619], ["O", 0.2884, 0.6718, 0.9151], ["O", 0.9237, 0.0764, 0.2009], ["O", 0.4814, 0.9643, 0.8387], ["O", 0.405, 0.4252, 0.6792], ["La", 0.8503, 0.0136, 0.5692], ["La", 0.062, 0.9351, 0.0616], ["La", 0.1846, 0.0756, 0.4825], ["O", 0.5324, 0.1948, 0.7569], ["O", 0.9869, 0.1106, 0.4325], ["O", 0.3439, 0.0957, 0.3241], ["La", 0.9021, 0.8375, 0.8333], ["O", 0.0719, 0.9283, 0.8698], ["O", 0.7761, 0.2858, 0.1488], ["O", 0.8835, 0.8789, 0.0188], ["La", 0.6574, 0.8201, 0.4479], ["O", 0.3404, 0.3026, 0.147], ["La", 0.566, 0.1437, 0.5678], ["Nb", 0.5311, 0.4012, 0.7763], ["O", 0.8625, 0.7681, 0.5947], ["O", 0.9786, 0.4367, 0.2281], ["O", 0.1013, 0.4466, 0.9951], ["O", 0.9447, 0.6396, 0.9075], ["La", 0.7245, 0.5698, 0.9402], ["O", 0.7349, 0.1558, 0.4858], ["O", 0.3891, 0.7754, 0.672], ["La", 0.7739, 0.2359, 0.8169], ["O", 0.6561, 0.948, 0.1892], ["La", 0.4175, 0.6215, 0.5394], ["La", 0.759, 0.4674, 0.2563], ["La", 0.7169, 0.1221, 0.2888], ["O", 0.157, 0.2913, 0.5], ["O", 0.8249, 0.6042, 0.1119], ["O", 0.2886, 0.1139, 0.8371], ["La", 0.9683, 0.2747, 0.0883], ["O", 0.3679, 0.2364, 0.535], ["La", 0.2869, 0.0927, 0.1321], ["O", 0.0415, 0.873, 0.4668], ["O", 0.0723, 0.6367, 0.4223], ["La", 0.7644, 0.5283, 0.6031], ["O", 0.6396, 0.3636, 0.6612], ["O", 0.9719, 0.5437, 0.6003], ["Nb", 0.2649, 0.3544, 0.606], ["O", 0.9857, 0.8213, 0.2438], ["La", 0.2455, 0.869, 0.7723], ["O", 0.2498, 0.5064, 0.5404], ["O", 0.9462, 0.2826, 0.8908], ["O", 0.8243, 0.935, 0.3715], ["O", 0.1171, 0.1428, 0.0364], ["La", 0.1716, 0.7766, 0.3131], ["La", 0.8027, 0.8056, 0.1886], ["O", 0.4294, 0.3254, 0.9019], ["O", 0.1343, 0.9959, 0.2713], ["O", 0.1687, 0.3389, 0.7333], ["O", 0.8238, 0.4688, 0.7793], ["La", 0.5054, 0.6443, 0.2204], ["O", 0.4474, 0.5147, 0.3688], ["O", 0.5745, 0.2665, 0.2791], ["O", 0.6099, 0.6692, 0.5777], ["La", 0.5828, 0.288, 0.0695], ["O", 0.4804, 0.7721, 0.3884], ["Nb", 0.3211, 0.7562, 0.0404], ["O", 0.3599, 0.8706, 0.2166], ["La", 0.0126, 0.4835, 0.8001], ["Nb", 0.4103, 0.933, 0.3523], ["O", 0.2726, 0.917, 0.9972], ["La", 0.2929, 0.4446, 0.0064], ["O", 0.8942, 0.0682, 0.7447], ["La", 0.6133, 0.9412, 0.0023], ["La", 0.5654, 0.7927, 0.7408], ["O", 0.5622, 0.567, 0.7974], ["O", 0.0869, 0.7444, 0.6854], ["La", 0.4009, 0.3184, 0.3338], ["O", 0.4792, 0.769, 0.0405], ["O", 0.6064, 0.4996, 0.1117], ["O", 0.292, 0.8864, 0.4474], ["O", 0.8296, 0.4471, 0.4379], ["O", 0.6845, 0.13, 0.9582], ["Nb", 0.4331, 0.1261, 0.8688], ["O", 0.4596, 0.1043, 0.0256], ["O", 0.3305, 0.5998, 0.1347], ["O", 0.7048, 0.7822, 0.8802], ["La", 0.0856, 0.1404, 0.8129], ["Nb", 0.0104, 0.7178, 0.5587], ["La", 0.0173, 0.4297, 0.4256], ["O", 0.6566, 0.95, 0.6185], ["O", 0.1628, 0.7503, 0.1195], ["O", 0.5426, 0.008, 0.4089], ["O", 0.6904, 0.6727, 0.3046], ["Nb", 0.9775, 0.9887, 0.3229]]}, "run_times": ["r²SCAN and HSE06 on the channel's crystal in our DFT code (4 atoms): 11 s on 16 vCPUs (Intel Xeon).", "melt, quench and vibrations of the glass with PET-MAD, 6 runs (92 atoms): 1,123 to 1,785 s each on 4 vCPUs (AMD EPYC, Intel Xeon).", "r²SCAN relaxation of the glass in our DFT code, 6 runs (92 atoms): 192 to 1,268 s each on 16 vCPUs (AMD EPYC, Intel Xeon).", "levels of the glass in our DFT code, once with HSE06 and twice with dielectric-dependent PBE0, 6 runs (92 atoms): 231 to 415 s each on 16 vCPUs (AMD EPYC, Intel Xeon).", "melt and quench of the insulator on the channel with PET-MAD, 10 runs (274 atoms): 575 to 4,287 s each on 16 vCPUs (AMD EPYC, Intel Xeon).", "r²SCAN relaxation of the stack in our DFT code, 10 runs (364 atoms): 432 to 1,181 s each on 16 vCPUs (AMD EPYC, Intel Xeon)."]}